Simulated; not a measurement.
{"formula": "SrVSi2O6", "space_group": "C2/c", "property": "lattice thermal conductivity", "of": {"temperature_K": 300}, "method": {"name": "the phonons' Boltzmann equation with three-phonon, four-phonon and isotope scattering but none by spins, and wave-like tunnelling between branches, on forces from r²SCAN+U", "program": "The DFT code, phono3py 4.13 and FourPhonon 1.3, with our own scripts for the force constants", "known_error": "In our test of r²SCAN near 300 K on 44 crystals that are bonded in three dimensions, it lay typically 13% above single crystals' measured values and 50% above polycrystals', and one in ten was off by a factor of 2. None of those was a metal or a magnet, or held hydrogen."}, "notes": ["The crystal is taken as perfectly ordered, and any mixing of its elements on one kind of site, as in a solid solution, would usually lower the conductivity, and greatly if their masses differ widely.", "The conductivity is a mean over directions, for the perfect lattice as it is at 0 K, whether or not that survives to this temperature.", "The force constants were fitted to the forces in 70 randomly displaced supercells, with Born charges found by perturbation theory with PBEsol+U, on the crystal as relaxed in that, with a U of 2.4 eV on V.", "The forces are those of the antiferromagnetic state that was calculated, at 0 K. Heat that the spins carry is left out, and so is their scattering of phonons. That scattering would lower the lattice's part, above all where the spins are disordered. In our test at 300 K, MnF₂, MnO and MnTe, and NiO and Fe₂O₃ with a U, came out at 0.7 to 1.4 times their measured conductivities, but Cr₂O₃ at 3.4 times.", "The strongest bonds set the cubic forces' share, which says little of a loosely held atom.", "The carriers' medians are weighted by the heat that each mode carries, and that of the free path needn't be the product of the other two. These medians follow whichever modes still carry the heat, so more scattering can raise them.", "Branches are counted from the lowest at each wavevector.", "The phonons' mesh has 350 wavevectors, and a listed mode's share of the heat is that of all its equivalent wavevectors together. The modes nearest Γ also stand for the longer waves that the mesh misses, so their shares, and those of the lowest frequencies, depend on the mesh.", "Tunnelling between branches is in the conductivity, and is left out of the shares of the heat and of the medians.", "The heat capacity and the diffusivity too are the vibrations' alone.", "Wavevectors q are in the reciprocal axes of the conventional cell.", "The remaining notes are on the crystal's structure and ground state.", "In our tests on oxides, the gap in r²SCAN with a U missed measured ones by 0.5 eV on average, and was about as often too wide as too narrow.", "r²SCAN+U can choose the wrong magnetic order, or give one to a crystal that really has none."], "values": {"conductivity_W_per_m_K": 6.8, "conductivity_by_axis_W_per_m_K": {"a": 6.9, "b": 5.1, "c": 8.4}, "isotopically_pure_conductivity_W_per_m_K": 6.9, "conductivity_in_100_nm_grains_W_per_m_K": 4.9, "conductivity_by_axis_within_one_100_nm_grain_W_per_m_K": {"a": 4.8, "b": 3.6, "c": 6.3}, "frequency_below_which_heat_is_carried_in_100_nm_grains_cm-1": {"50%": 107, "90%": 360}, "percent_of_heat_by_the_lowest_three_branches_in_100_nm_grains": 43, "lattice_thermal_diffusivity_mm2_per_s": 2.9, "isochoric_heat_capacity_MJ_per_m3_K": 2.38, "heat_carriers": {"median_free_path_nm": 24, "median_speed_km_per_s": 3.3, "median_lifetime_ps": 7.1, "percent_of_heat_capacity_that_carries_half_the_heat": 1.1}, "frequency_below_which_heat_is_carried_cm-1": {"50%": 86, "90%": 303}, "percent_of_heat_by_frequency_cm-1": {"0 to 50": 29, "50 to 100": 29, "100 to 150": 14, "150 to 200": 7, "200 to 250": 6, "250 to 300": 4, "300 to 350": 3, "350 to 400": 1, "400 to 450": 1, "450 to 500": 2, "over 500": 4}, "percent_of_heat_by_branch": {"1": 21, "2": 19, "3": 17, "4": 6, "5": 7, "6": 1, "7 to 60": 29}, "modes_that_carry_the_most_heat": [{"branch": 3, "at": "q = (1/5, 0, 0)", "equivalent_wavevectors": 2, "frequency_cm-1": 48, "speed_km_per_s": 6.8, "lifetime_ps": 37, "percent_of_heat": 4.0}, {"branch": 1, "at": "q = (1/5, 1/5, 0)", "equivalent_wavevectors": 4, "frequency_cm-1": 32, "speed_km_per_s": 3.1, "lifetime_ps": 60, "percent_of_heat": 2.5}, {"branch": 1, "at": "q = (1/5, 0, 0)", "equivalent_wavevectors": 2, "frequency_cm-1": 30, "speed_km_per_s": 4.5, "lifetime_ps": 51, "percent_of_heat": 2.5}, {"branch": 1, "at": "q = (0, 1/5, 0)", "equivalent_wavevectors": 2, "frequency_cm-1": 26, "speed_km_per_s": 3.5, "lifetime_ps": 73, "percent_of_heat": 2.3}, {"branch": 2, "at": "q = (1/5, 1/5, 0)", "equivalent_wavevectors": 4, "frequency_cm-1": 41, "speed_km_per_s": 4.5, "lifetime_ps": 23, "percent_of_heat": 2.1}, {"branch": 2, "at": "q = (1/5, 1/5, −1/7)", "equivalent_wavevectors": 4, "frequency_cm-1": 54, "speed_km_per_s": 4.5, "lifetime_ps": 21, "percent_of_heat": 2.1}, {"branch": 2, "at": "q = (0, 0, 1/7)", "equivalent_wavevectors": 2, "frequency_cm-1": 35, "speed_km_per_s": 3.7, "lifetime_ps": 44, "percent_of_heat": 2.1}, {"branch": 1, "at": "q = (1/5, 0, −1/7)", "equivalent_wavevectors": 2, "frequency_cm-1": 45, "speed_km_per_s": 4.3, "lifetime_ps": 36, "percent_of_heat": 2.1}], "heat_capacity_weighted_anharmonic_linewidth_percent_of_frequency": 1.2, "cubic_forces_at_classical_thermal_displacements_percent_of_harmonic": 14, "four_phonon_percent_of_heat_carrying_phonons_scattering": 8, "tunnelling_percent_of_conductivity": 6}, "structure": {"cell": {"a": 9.975, "b": 9.307, "c": 5.26, "beta": 103.8}, "sites": [["Sr", "4e", 0, 0.1969, 0.25], ["V", "4e", 0, 0.592, 0.25], ["Si", "8f", 0.2149, 0.0908, 0.782], ["O", "8f", 0.1196, 0.4176, 0.1471], ["O", "8f", 0.1437, 0.2424, 0.7042], ["O", "8f", 0.1536, 0.0156, 0.0197]], "relaxed_in": "r²SCAN+U (U = 1 eV on V)", "starting_structure": "a guess, made by putting other elements into another crystal's structure, and relaxing or resizing it with learned potentials"}, "ground_state": {"method": "r²SCAN+U", "program": "dft", "energy_above_hull_meV_per_atom": 0, "magnetic_order": "antiferromagnetic"}, "notes_on_the_results": {"notes": ["The conductivity would be 10% higher without four-phonon scattering, and 1% lower in the relaxation-time approximation.", "Our own correction for the longest sound waves, which phono3py's mesh samples poorly, gives 13% of the conductivity.", "The grains' walls are taken to scatter every phonon. The conductivity in grains includes 0.41 W/(m K) of tunnelling, which was calculated again with the walls' scattering added to the modes' widths. The values by axis within one grain include tunnelling.", "Tunnelling isn't calculated again for the mean values without four-phonon scattering and with one isotope of each element, but is held at 0.41 W/(m K).", "By the fitted force constants, the lowest optical mode at Γ is 71 cm⁻¹, with 78% of its kinetic energy on Sr and 10% on O; and the lowest mode of the waves that double the cell, at q = (1/2, 1/2, 0), is 64 cm⁻¹, with 60% of its kinetic energy on Sr, 19% on O and 14% on Si. A mode can be low because its atoms are heavy, so these shares needn't show which atom is held most loosely.", "A separate calculation of its harmonic spectrum, by frozen waves, found no imaginary mode at its own wavevectors."]}, "run_times": {"this_property": ["Drawing of randomly displaced supercells: 2 s on 4 vCPUs (AMD EPYC).", "r²SCAN+U single point, 74 runs (spin-polarised): from 13 s (60 atoms, 2×2×2 k-mesh) to 78 s (100 atoms, 2×2×2 k-mesh) on 16 vCPUs, summing to 42 min.", "PBEsol+U single point (20 atoms, 40 k-points, spin-polarised): 35 s on 4 vCPUs (Intel Xeon).", "PBEsol+U single point (20 atoms, 180 k-points, spin-polarised): 13 s on 16 vCPUs (AMD EPYC).", "PBEsol+U relaxation (20 atoms, 40 k-points, spin-polarised, 6 steps): 15 s on 16 vCPUs (Intel Xeon).", "PBEsol+U single point with band energies, 2 runs (20 atoms, 180 k-points, spin-polarised): 21 s (bands at 20 k-points) and 59 s (bands at 97 k-points) on 16 vCPUs (Intel Xeon).", "PBEsol+U DFPT permittivity and Born charges with their ground state (20 atoms, 75 k-points, further k-points of its own for the field's response, spin-polarised): 51 s on 16 vCPUs (Intel Xeon).", "phono3py and FourPhonon, phonon Boltzmann transport with three-phonon scattering and randomly sampled four-phonon processes, after a fit of force constants to given forces (20 atoms, 350 three-phonon q-points): 5.1 min on 16 vCPUs (AMD EPYC).", "Together these used 13 vCPU-hours."]}}